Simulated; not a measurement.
{"formula": "SrMg3TiN4", "space_group": "Cm", "property": "electronic permittivity and Born charges", "method": {"name": "HSE06 perturbation theory, with the ions held, on the structure from r²SCAN", "program": "dft", "known_error": "In our tests of HSE06 on 19 crystals without moments, the electronic permittivity was typically 2% from the measured one, and at worst 35% too low."}, "notes": ["The indices and the reflectance, at normal incidence, hold well below the gap and above the vibrations, and the polarisability is by Clausius and Mossotti's relation. A single permittivity is a mean over directions, and the single index and the reflectance follow from the mean electronic permittivity. The principal indices are listed lowest first, and the birefringence is their spread.", "Tensors have x along a and y in the plane of a and b, and a Born tensor is that of the atom at its site's listed position, with a row for each direction of the field. An element's sites are numbered in the structure's order.", "The structure's stability wasn't tested in HSE06.", "The remaining notes are on the crystal's structure and ground state.", "The gap in r²SCAN is typically 20 to 30% too narrow, by our tests."], "structure": {"cell": {"a": 11.71, "b": 3.438, "c": 8.337, "beta": 134.07}, "sites": [["Sr", "2a", 0, 0, 0], ["Mg", "2a", 0.1741, 0, 0.8271], ["Mg", "2a", 0.366, 0, 0.5538], ["Mg", "2a", 0.8147, 0, 0.1869], ["Ti", "2a", 0.6309, 0, 0.4469], ["N", "2a", 0.2095, 0, 0.6151], ["N", "2a", 0.4136, 0, 0.1782], ["N", "2a", 0.5907, 0, 0.8559], ["N", "2a", 0.7439, 0, 0.3594]], "relaxed_in": "r²SCAN", "starting_structure": "a calculated one, made by putting other elements into a structure from the Materials Project or the Crystallography Open Database and relaxing it with the learned potential PET-OMat"}, "values": {"electronic_permittivity": 5.26, "refractive_index": 2.29, "principal_refractive_indices": [2.268, 2.276, 2.335], "birefringence": 0.067, "reflectance_below_the_gap": 0.154, "electronic_polarisability_Å3_per_formula_unit": 16.9, "electronic_permittivity_tensor": [[5.45, 0, 0.02], [0, 5.18, 0], [0.02, 0, 5.14]], "born_charges_e": [{"site": "Sr", "mean": 2.6, "tensor": [[2.38, 0, -0.29], [0, 2.6, 0], [-0.27, 0, 2.82]]}, {"site": "Mg1", "mean": 1.83, "tensor": [[1.76, 0, 0.18], [0, 1.69, 0], [-0.13, 0, 2.05]]}, {"site": "Mg2", "mean": 1.68, "tensor": [[1.84, 0, 0.4], [0, 1.65, 0], [0.38, 0, 1.54]]}, {"site": "Mg3", "mean": 1.95, "tensor": [[2.33, 0, -0.11], [0, 1.69, 0], [0.33, 0, 1.82]]}, {"site": "Ti", "mean": 3.31, "tensor": [[3.37, 0, 0.3], [0, 4.06, 0], [0.26, 0, 2.49]]}, {"site": "N1", "mean": -3.06, "tensor": [[-1.97, 0, 0.24], [0, -4.64, 0], [0.37, 0, -2.56]]}, {"site": "N2", "mean": -2.82, "tensor": [[-3.01, 0, -1.25], [0, -2.16, 0], [-0.87, 0, -3.28]]}, {"site": "N3", "mean": -2.76, "tensor": [[-2.81, 0, -0.1], [0, -2.7, 0], [-0.11, 0, -2.77]]}, {"site": "N4", "mean": -2.73, "tensor": [[-3.89, 0, 0.63], [0, -2.19, 0], [0.03, 0, -2.11]]}]}, "ground_state": {"method": "r²SCAN", "program": "dft", "energy_above_hull_meV_per_atom": 35, "magnetic_order": "none"}, "notes_on_the_results": {"notes": ["The remaining notes are on the crystal's structure and ground state.", "The crystal lies 35 meV per atom above another structure of this formula, one built by analogy with a form of SrMg₃SiN₄, in space group I4_1/a."]}, "run_times": {"this_property": ["HSE06 single point (9 atoms, 45 k-points): 11 s on 16 vCPUs (Intel Xeon).", "HSE06 DFPT permittivity and Born charges with their ground state (9 atoms, 45 k-points, further k-points of its own for the field's response): 65 s on 16 vCPUs (Intel Xeon).", "Together these used 20 vCPU-minutes."]}}